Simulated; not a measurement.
{"formula": "KBa2ReN4", "space_group": "P2_1", "property": "electric field gradients and quadrupole couplings", "method": {"name": "r²SCAN", "program": "dft", "known_error": "In our tests on 74 crystals, 83 quadrupole couplings of various elements lay typically 10% from the measured ones, and within 25% four times in five, though small ones can be far off."}, "notes": ["The gradients are for atoms at rest. Vzz is the tensor's principal value of largest size. A coupling is the size of eQVzz/h, for the isotope's tabulated quadrupole moment Q (Stone, IAEA, INDC(NDS)-0833, 2021). A site's number counts its element's sites in the structure's order. The gradients are calculated with harder PAW data than usual, which can change the gradients at elements other than Re by about a tenth.", "Spin–orbit coupling is left out, which can move the gradients at and beside Re. In our tests it moved some heavy elements' by next to nothing, and Bi's in Bi₂Se₃ by over half.", "The remaining notes are on the crystal's structure and ground state.", "The gap in r²SCAN is typically 20 to 30% too narrow, by our tests."], "caution": "Some of these results are doubtful; see the notes after them.", "values": {"sites": {"K": {"Vzz_1e21_V_per_m2": -2.23, "asymmetry": 0.55, "isotope": "39K", "quadrupole_coupling_size_MHz": 3.25, "highest_NQR_line_MHz": 1.71}, "Ba1": {"Vzz_1e21_V_per_m2": 6.16, "asymmetry": 0.69, "isotope": "137Ba", "quadrupole_coupling_size_MHz": 35.1, "highest_NQR_line_MHz": 18.9}, "Ba2": {"Vzz_1e21_V_per_m2": -13.0, "asymmetry": 0.68, "isotope": "137Ba", "quadrupole_coupling_size_MHz": 73.9, "highest_NQR_line_MHz": 39.7}, "Re": {"Vzz_1e21_V_per_m2": 11.1, "asymmetry": 0.48, "Vzz_axis": "at 68° to its shortest bond (to N)", "isotope": "187Re", "quadrupole_coupling_size_MHz": 521, "highest_NQR_line_MHz": 150}, "N1": {"Vzz_1e21_V_per_m2": -1.93, "asymmetry": 0.28, "isotope": "14N", "quadrupole_coupling_size_MHz": 0.956, "highest_NQR_line_MHz": 0.783}, "N2": {"Vzz_1e21_V_per_m2": -1.54, "asymmetry": 0.87, "isotope": "14N", "quadrupole_coupling_size_MHz": 0.761, "highest_NQR_line_MHz": 0.736}, "N3": {"Vzz_1e21_V_per_m2": -1.21, "asymmetry": 0.52, "isotope": "14N", "quadrupole_coupling_size_MHz": 0.596, "highest_NQR_line_MHz": 0.525}, "N4": {"Vzz_1e21_V_per_m2": -1.38, "asymmetry": 0.7, "isotope": "14N", "quadrupole_coupling_size_MHz": 0.682, "highest_NQR_line_MHz": 0.631}}}, "structure": {"cell": {"a": 6.365, "b": 6.202, "c": 8.169, "beta": 97.92}, "sites": [["K", "2a", 0.2196, 0, 0.197], ["Ba", "2a", 0.2656, 0.4557, 0.4911], ["Ba", "2a", 0.287, 0.5218, 0.9922], ["Re", "2a", 0.2594, 0.981, 0.7242], ["N", "2a", 0.0441, 0.919, 0.8429], ["N", "2a", 0.1562, 0.0096, 0.5086], ["N", "2a", 0.4039, 0.2294, 0.7885], ["N", "2a", 0.4529, 0.7649, 0.7544]], "relaxed_in": "r²SCAN", "starting_structure": "a guess, made by putting other elements into another crystal's structure, and relaxing or resizing it with learned potentials"}, "ground_state": {"method": "r²SCAN", "program": "dft", "energy_above_hull_meV_per_atom": 0, "magnetic_order": "none"}, "notes_on_the_results": {"notes": ["By Löwdin's projections, Re's d orbitals hold 5.08 electrons, and dxy + dx²−y² − (dxz + dyz)/2 − dz² is +0.01, with z along the axis of Vzz. These counts move charge from anions to cations, so they compare only between sites with like neighbours, and to about 0.03 electron. A positive imbalance makes Vzz more positive, but uneven p orbitals, which aren't counted, often outweigh it.", "Where the asymmetry is near 1, Vzz's sign and axis say little."]}, "run_times": {"this_property": ["r²SCAN single point with electric field gradients (16 atoms, 120 k-points, 800 eV cutoff): 41 s on 16 vCPUs (AMD EPYC).", "r²SCAN single point (16 atoms, 120 k-points): 13 s on 16 vCPUs (AMD EPYC).", "Together these used 14 vCPU-minutes."]}}